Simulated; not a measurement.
{"formula": "Na2YPaSe4", "space_group": "P2/m", "property": "band gap", "method": {"name": "HSE06, without phonons or spin–orbit coupling", "program": "dft", "known_error": "In our tests HSE06 left no gap in two magnets that are measured to have one of about 1 eV or more."}, "notes": ["The calculation keeps the crystal's symmetry, so it could miss a gap that needs orbitals or charges to order, or atoms to pair.", "The remaining notes are on the crystal's structure and ground state.", "Few compounds of Pa have been made, so a missing competing phase is likelier than usual.", "A partly filled 5f shell has several states in r²SCAN, and a calculation can end in one that is up to 0.1 eV per atom above the lowest, with another gap and another ranking of the magnetic orders.", "r²SCAN puts the filled 5f levels of protactinium too high and the empty ones too low, which can close a gap.", "r²SCAN+rVV10 can give a metal moments that are too large, or that the real one lacks, and can choose the wrong order."], "caution": "The crystal's structure or ground state is in some doubt; see the notes after the results.", "values": {"band_gap_eV": 0.0}, "structure": {"cell": {"a": 7.182, "b": 4.077, "c": 7.338, "beta": 108.64}, "sites": [["Na", "1a", 0, 0, 0], ["Na", "1e", 0.5, 0.5, 0], ["Y", "1f", 0, 0.5, 0.5], ["Pa", "1g", 0.5, 0, 0.5], ["Se", "2m", 0.2426, 0, 0.7362], ["Se", "2n", 0.248, 0.5, 0.2593]], "relaxed_in": "r²SCAN+rVV10", "starting_structure": "a calculated one from the Alexandria database"}, "ground_state": {"method": "r²SCAN+rVV10", "program": "dft", "energy_above_hull_meV_per_atom": 34, "band_gap_eV": 0.0, "band_gap_with_spin_orbit_eV": 0.0, "magnetic_order": "antiferromagnetic"}, "notes_on_the_results": {"notes": ["The valence and conduction bands overlap, by at least 0.62 eV.", "The remaining notes are on the crystal's structure and ground state.", "The ground state's moments on protactinium are the spins alone, without the orbital moments that spin–orbit coupling brings. The real moments on protactinium, and their order, may be quite different, or they may vanish.", "Spin–orbit coupling takes the ground state's density of states at the Fermi level from 0.25 to 0.32 per eV per atom."]}, "run_times": {"this_property": ["HSE06 single point with band energies, 2 runs (32 atoms, 8 k-points, bands at 7 k-points, spin-polarised): 26 to 32 min each on 32 vCPUs (Intel Xeon).", "PBEsol+U single point, 3 runs (32 atoms, 6 k-points, spin-polarised): 58 s to 2.6 min each on 4 vCPUs (Intel Xeon), summing to 4.6 min.", "PBEsol+U search for the lowest filling of the orbitals (32 atoms, 6 k-points, spin-polarised, light settings): 5.8 min on 4 vCPUs (Intel Xeon).", "Together these used 31 vCPU-hours."]}}